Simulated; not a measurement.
{"formula": "SrAgAuZn2", "space_group": "Imm2", "property": "plasma frequency and Fermi velocity", "method": {"name": "r²SCAN", "program": "The DFT code and BoltzTraP2 26.3.1", "known_error": "In our tests on 28 metals, its plasma frequencies missed the measured ones by 13% in the median and were mostly too high, most of all in the magnets Fe and FeSn, at 1.7 and 2.6 times the measured."}, "notes": ["BoltzTraP2 interpolated the bands from 322 irreducible k-points. The sums over the Fermi surface are at 300 K, without spin–orbit coupling. The plasma frequency is Drude's, unscreened. All electrons are taken to have one mean free path λ, which isn't calculated. Correlations that make electrons heavier are left out."], "structure": {"cell": {"a": 4.278, "b": 4.381, "c": 11.424}, "sites": [["Sr", "2a", 0, 0, 0], ["Ag", "2b", 0, 0.5, 0.2468], ["Au", "2a", 0, 0, 0.3973], ["Zn", "2a", 0, 0, 0.6217], ["Zn", "2b", 0, 0.5, 0.7513]], "relaxed_in": "r²SCAN", "starting_structure": "a calculated one from the Alexandria database"}, "values": {"plasma_frequency_eV": 5.45, "rms_fermi_velocity_1e5_m_per_s": 8.41, "resistivity_times_mean_free_path_1e-16_ohm_m2": 14.5, "lowest_plasma_frequency_eV": 5.03, "highest_plasma_frequency_eV": 5.75, "resistivity_times_mean_free_path_along_best_axis_1e-16_ohm_m2": 12.4, "resistivity_times_mean_free_path_along_worst_axis_1e-16_ohm_m2": 18.6}, "ground_state": {"method": "r²SCAN", "program": "dft", "energy_above_hull_meV_per_atom": 48, "magnetic_order": "none"}, "notes_on_the_results": {"notes": ["The plasma frequency is 5.75 eV along b, 5.55 along a and 5.03 along c, with a root mean square of 5.45. On their own k-mesh, these sums have 0.34 states per eV and atom at the Fermi level.", "The resistivity times λ is 12.4 × 10⁻¹⁶ Ω m² along b, 13.9 along a and 18.6 along c, with a harmonic mean of 14.5."]}, "run_times": {"this_property": ["r²SCAN single point with band energies, 3 runs (5 atoms, 400 k-points): from 36 s (bands at 143 k-points) to 41 s (bands at 322 k-points) on 4 vCPUs, summing to 1.9 min.", "BoltzTraP2, band interpolation and Boltzmann transport, 2 runs (5 atoms, 5 bands): 12 s (322 irreducible k-points) and 13 s (143 irreducible k-points) on 4 vCPUs (AMD EPYC).", "Together these used 9.3 vCPU-minutes."]}}